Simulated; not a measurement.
{"formula": "ZnInAlTeSe3", "space_group": "P1", "property": "electronic permittivity and Born charges", "method": {"name": "HSE06 perturbation theory, with the ions held, on the structure from r²SCAN+rVV10", "program": "dft", "known_error": "In our tests of HSE06 on 19 crystals without moments, the electronic permittivity was typically 2% from the measured one, and at worst 35% too low."}, "notes": ["The indices and the reflectance, at normal incidence, hold well below the gap and above the vibrations, and the polarisability is by Clausius and Mossotti's relation. A single permittivity is a mean over directions, and the single index and the reflectance follow from the mean electronic permittivity. The principal indices are listed lowest first, and the birefringence is their spread.", "Tensors have x along a and y in the plane of a and b, and a Born tensor is that of the atom at its site's listed position, with a row for each direction of the field. An element's sites are numbered in the structure's order.", "The structure's stability wasn't tested in HSE06.", "The values leave out spin–orbit coupling.", "The remaining notes are on the crystal's structure and ground state.", "The gap in r²SCAN+rVV10 is typically 20 to 30% too narrow, by our tests."], "caution": "Some of these results are doubtful; see the notes after them.", "values": {"electronic_permittivity": 6.58, "refractive_index": 2.57, "principal_refractive_indices": [2.531, 2.564, 2.602], "birefringence": 0.071, "reflectance_below_the_gap": 0.193, "electronic_polarisability_Å3_per_formula_unit": 29.2, "electronic_permittivity_tensor": [[6.6, 0.17, -0.05], [0.17, 6.57, 0], [-0.05, 0, 6.57]], "born_charges_e": [{"site": "Zn", "mean": 2.07, "tensor": [[2.17, -0.42, 0.02], [0.44, 2.24, 0], [0.04, -0.03, 1.82]]}, {"site": "In", "mean": 2.8, "tensor": [[2.56, -0.04, -0.02], [0.04, 2.56, -0.03], [0.04, 0.05, 3.28]]}, {"site": "Al", "mean": 2.47, "tensor": [[2.57, 0.72, 0], [-0.74, 2.48, 0.04], [-0.02, 0.08, 2.35]]}, {"site": "Te", "mean": -1.44, "tensor": [[-1.31, 0.46, -0.37], [0.58, -1.5, -0.5], [-0.17, -0.26, -1.51]]}, {"site": "Se1", "mean": -2.0, "tensor": [[-1.95, 0.33, 0.48], [0.47, -2.08, 0.68], [0.12, 0.28, -1.97]]}, {"site": "Se2", "mean": -1.94, "tensor": [[-1.97, -0.57, 0.43], [-0.36, -1.88, -0.37], [0.35, -0.29, -1.96]]}, {"site": "Se3", "mean": -1.96, "tensor": [[-2.06, -0.5, -0.54], [-0.43, -1.82, 0.18], [-0.37, 0.18, -2.0]]}]}, "structure": {"cell": {"a": 5.679, "b": 5.689, "c": 7, "alpha": 112.79, "beta": 113.14, "gamma": 90.7}, "sites": [["Zn", "1a", 0, 0, 0], ["In", "1a", 0.2275, 0.7398, 0.4872], ["Al", "1a", 0.4854, 0.516, 0.0021], ["Te", "1a", 0.6385, 0.1592, 0.73], ["Se", "1a", 0.1011, 0.6071, 0.7556], ["Se", "1a", 0.3877, 0.3604, 0.2429], ["Se", "1a", 0.8361, 0.891, 0.2421]], "relaxed_in": "r²SCAN+rVV10", "starting_structure": "a calculated one from the Open Quantum Materials Database"}, "ground_state": {"method": "r²SCAN+rVV10", "program": "dft", "energy_above_hull_meV_per_atom": 33, "magnetic_order": "none"}, "notes_on_the_results": {"notes": ["Those differ slightly, which adds to the error of any difference between the runs, and can by itself fail a check.", "The field's first k-mesh was too coarse, so HSE06's response is from a finer one."]}, "run_times": {"this_property": ["HSE06 single point (7 atoms, 3×3×3 k-mesh): 17 s on 16 vCPUs (AMD EPYC).", "HSE06 DFPT permittivity and Born charges with their ground state (7 atoms, 3×3×3 k-mesh): 7.5 min on 16 vCPUs (AMD EPYC).", "r²SCAN DFPT permittivity and Born charges with their ground state (7 atoms, 3×3×3 k-mesh): 38 s on 16 vCPUs (Intel Xeon).", "r²SCAN DFPT permittivity and Born charges with their ground state (7 atoms, 96 k-points, 294-point k-mesh for the density and further k-points of its own for the field's response): 2.1 min on 16 vCPUs (AMD EPYC).", "HSE06 DFPT permittivity and Born charges with their ground state (7 atoms, 100 k-points, further k-points of its own for the field's response): 3.4 min on 32 vCPUs (AMD EPYC).", "Together these used 4.6 vCPU-hours."]}}